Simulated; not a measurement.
{"formula": "C13H18O2", "space_group": "P-1", "property": "Bader charges", "method": {"name": "r²SCAN+rVV10, with Bader's analysis of the density", "program": "our DFT code", "known_error": "In our tests on over 100 crystals, our DFT code's and VASP's mean charges of an element differed by 0.01 e in the median, and by about 0.3 e at most, in perchlorates, where our DFT code's match a calculation with all the electrons."}, "notes": ["Sites are numbered by element in the order of the structure's list, and are given only where an element's atoms differ by 0.05 e or more.", "A Bader charge is not an oxidation state: in a salt it's usually smaller, and in an alloy it also counts how the atoms share the space.", "Our own script averages the atoms' charges, and gives any maximum of the density on a bond between two like atoms of a non-metal or metalloid to those atoms.", "The remaining notes are on the crystal's structure and ground state.", "In a crystal of molecules, the gap in r²SCAN+rVV10 was typically 35 to 45% narrower than by G₀W₀ in our tests."], "structure": {"cell": {"a": 6.549, "b": 7.253, "c": 10.939, "alpha": 94.86, "beta": 93.07, "gamma": 92.01}, "sites": [["C", "2i", 0.0229, 0.3095, 0.1449], ["C", "2i", 0.0256, 0.0028, 0.2055], ["C", "2i", 0.032, 0.2284, 0.4699], ["C", "2i", 0.061, 0.5161, 0.174], ["C", "2i", 0.0998, 0.1999, 0.2502], ["C", "2i", 0.1836, 0.9707, 0.8549], ["C", "2i", 0.1955, 0.77, 0.8843], ["C", "2i", 0.2526, 0.194, 0.5034], ["C", "2i", 0.2909, 0.5553, 0.2011], ["C", "2i", 0.3248, 0.2378, 0.2852], ["C", "2i", 0.3318, 0.1018, 0.8744], ["C", "2i", 0.3739, 0.447, 0.3057], ["C", "2i", 0.3857, 0.1369, 0.3974], ["H", "2i", 0.0217, 0.4359, 0.7457], ["H", "2i", 0.0051, 0.5916, 0.0973], ["H", "2i", 0.0242, 0.9078, 0.2777], ["H", "2i", 0.1156, 0.264, 0.0679], ["H", "2i", 0.129, 0.9494, 0.1362], ["H", "2i", 0.2511, 0.7553, 0.9788], ["H", "2i", 0.2542, 0.0942, 0.5727], ["H", "2i", 0.3005, 0.6976, 0.8241], ["H", "2i", 0.3103, 0.2404, 0.8468], ["H", "2i", 0.3233, 0.7031, 0.2252], ["H", "2i", 0.3104, 0.5041, 0.3907], ["H", "2i", 0.311, 0.3254, 0.5517], ["H", "2i", 0.3711, 0.5172, 0.1174], ["H", "2i", 0.367, -0.0127, 0.3746], ["H", "2i", 0.4068, 0.1807, 0.2067], ["H", "2i", 0.4796, 0.0753, 0.9175], ["H", "2i", 0.4532, 0.8319, 0.5744], ["H", "2i", 0.4595, 0.5321, 0.6816], ["O", "2i", 0.026, 0.7436, 0.646], ["O", "2i", 0.0957, 0.7572, 0.4535]], "relaxed_in": "r²SCAN+rVV10", "starting_structure": "a measured one from the Crystallography Open Database"}, "values": {"mean_charges_e": {"C": 0.15, "H": 0.02, "O": -1.19}, "charges_of_unlike_sites_e": {"C1": 0.03, "C2": -0.02, "C3": 1.62, "C4": 0.02, "C5": 0.39, "C6": -0.07, "C7": 0.0, "C8": -0.01, "C9": 0.02, "C10": 0.05, "C11": -0.08, "C12": 0.0, "C13": 0.01, "H1": 0.03, "H2": -0.01, "H3": 0.08, "H4": 0.0, "H5": 0.02, "H6": 0.01, "H7": 0.06, "H8": 0.03, "H9": 0.04, "H10": 0.01, "H11": 0.03, "H12": 0.05, "H13": -0.02, "H14": 0.02, "H15": 0.01, "H16": 0.02, "H17": 0.04, "H18": -0.01, "O1": -1.14, "O2": -1.24}, "mean_basin_volumes_Å3": {"C": 8.2, "H": 6.6, "O": 15.7}}, "ground_state": {"method": "r²SCAN+rVV10", "program": "our DFT code", "energy_above_hull_meV_per_atom": 122, "magnetic_order": "none"}, "notes_on_the_results": {"notes": ["The remaining notes are on the crystal's structure and ground state.", "Its volume ends 7% smaller than in the measured structure from which it began. The calculation leaves out thermal and zero-point expansion."]}, "run_times": {"this_property": ["Our DFT code, r²SCAN+rVV10 single point with Bader charges (66 atoms, 80 k-points): 35 s on 16 vCPUs (AMD EPYC)."]}}